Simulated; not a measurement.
{"formula": "Mg2Cu", "space_group": "Fddd", "property": "relaxed structure and ground state", "method": {"name": "BEEF-vdW", "program": "VASP 6.6.1", "in_general": "The crystal is relaxed with density functional theory in VASP, a plane-wave PAW code, using BEEF-vdW, a nonlocal van der Waals functional that was trained on molecules, solids and surfaces, with spin. DFT starts from a learned potential's guess (PET-MAD or PET-OMat) where that lies near the starting structure, and from the starting structure too where the guess goes far. A few collinear magnetic orders are tried wherever a moment survives, and the relaxation keeps the starting symmetry unless such an order lowers it. All this is at 0 K, for perfectly ordered crystals, without zero-point energy, spin–orbit coupling or a Hubbard U. VASP gives the energies, forces and stresses, and our own optimiser moves the atoms and the cell, with the stress corrected for the finite cutoff."}, "values": {"volume_Å3_per_atom": 18.61, "density_g_per_cm3": 3.34, "formation_energy_eV_per_atom": -0.11, "band_gap_eV": 0.0, "magnetic_order": "none"}, "structure": {"origin_choice": 2, "cell": {"a": 5.313, "b": 9.113, "c": 18.444}, "sites": [["Mg", "16f", 0.125, 0.2915, 0.125], ["Mg", "16g", 0.125, 0.125, 0.5418], ["Cu", "16g", 0.125, 0.125, 0.2513]], "relaxed_in": "BEEF-vdW", "starting_structure": "a measured one from the Crystallography Open Database", "before_relaxation": {"space_group": "Fddd", "origin_choice": 2, "cell": {"a": 5.284, "b": 9.07, "c": 18.25}, "sites": [["Mg", "16f", 0.125, 0.286, 0.125], ["Mg", "16g", 0.125, 0.125, 0.536], ["Cu", "16g", 0.125, 0.125, 0.253]]}}, "measured": ["Measured at an unlisted temperature: a = 5.284 Å, b = 9.070 Å and c = 18.250 Å (Zeitschrift für Metallkunde 42, 321, 1951; COD 1525235). The relaxed volume is 2.1% larger. In the measured cell, the relaxed fractional coordinates put every atom within 0.11 Å of its measured place."], "notes_on_the_results": {"notes": ["Relaxed Mg₂Cu: space group Fddd, 12 atoms in the primitive cell, 18.61 Å³ per atom, 3.34 g/cm³", "Neighbours: Mg1 has 4 Cu (2 at 2.75 and 2 at 2.78 Å) and 11 Mg at 3.03 to 3.44 Å. Mg2 has 4 Cu (2 at 2.74 and 2 at 2.77 Å) and 11 Mg at 3.05 to 3.44 Å. Cu has 2 Cu at 2.64 Å and 8 Mg at 2.74 to 2.78 Å.", "Formation energy: −0.110 eV per atom, from hcp Mg (space group P6_3/mmc) and fcc Cu (space group Fm-3m).", "Magnetism: no moments. No lower state came from starting with parallel spins.", "Band gap (BEEF-vdW): none, so it is a metal. The density of states at the Fermi level, averaged over about 0.1 eV, is 0.31 per eV per atom."]}, "run_times": {"this_calculation": ["VASP, BEEF-vdW single point, 4 runs (12 atoms): from 93 s (120 k-points, light settings) to 3.9 min (320 k-points) on 16 vCPUs, summing to 11 min.", "The learned potential PET-OMat, finite-difference Hessian to precondition DFT's relaxation, 2 runs (12 atoms): 8 to 10 s each on 4 vCPUs (AMD EPYC).", "VASP, BEEF-vdW relaxation, 2 runs (12 atoms): 6.7 min (96 k-points, 5 steps) and 17 min (320 k-points, 4 steps) on 16 vCPUs (AMD EPYC).", "VASP, BEEF-vdW single point with band energies (12 atoms, 240 k-points, bands at 96 k-points): 5.6 min on 16 vCPUs (AMD EPYC).", "Together these used 11 vCPU-hours."]}}